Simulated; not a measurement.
{"formula": "YCuMgSe3", "space_group": "P2_1/m", "property": "electronic permittivity and Born charges", "method": {"name": "HSE06 perturbation theory, with the ions held, on the structure from r²SCAN", "program": "dft", "known_error": "In our tests of HSE06 on 19 crystals without moments, the electronic permittivity was typically 2% from the measured one, and at worst 35% too low."}, "notes": ["The indices and the reflectance, at normal incidence, hold well below the gap and above the vibrations, and the polarisability is by Clausius and Mossotti's relation. A single permittivity is a mean over directions, and the single index and the reflectance follow from the mean electronic permittivity. The principal indices are listed lowest first, and the birefringence is their spread.", "Tensors have x along a and y in the plane of a and b, and a Born tensor is that of the atom at its site's listed position, with a row for each direction of the field. An element's sites are numbered in the structure's order.", "The structure's stability wasn't tested in HSE06.", "The remaining notes are on the crystal's structure and ground state.", "r²SCAN puts Cu's and Ag's filled d levels too high, so such a compound's gap is typically 0.6 to 1.1 eV too narrow, and can close."], "caution": "Some of these results are doubtful; see the notes after them.", "values": {"electronic_permittivity": 7.26, "refractive_index": 2.7, "principal_refractive_indices": [2.557, 2.743, 2.78], "birefringence": 0.223, "reflectance_below_the_gap": 0.21, "electronic_polarisability_Å3_per_formula_unit": 20.8, "electronic_permittivity_tensor": [[6.75, 0, -0.4], [0, 7.73, 0], [-0.4, 0, 7.31]], "born_charges_e": [{"site": "Y", "mean": 3.99, "tensor": [[3.42, 0, -0.7], [0, 4.69, 0], [-0.47, 0, 3.86]]}, {"site": "Cu", "mean": 0.64, "tensor": [[0.54, 0, 0.05], [0, 0.82, 0], [0.02, 0, 0.56]]}, {"site": "Mg", "mean": 2.55, "tensor": [[2.76, 0, 0.2], [0, 2.45, 0], [0.23, 0, 2.43]]}, {"site": "Se1", "mean": -2.44, "tensor": [[-2.25, 0, -0.19], [0, -2.56, 0], [-0.16, 0, -2.52]]}, {"site": "Se2", "mean": -2.54, "tensor": [[-3.04, 0, 0.45], [0, -2.82, 0], [0.3, 0, -1.76]]}, {"site": "Se3", "mean": -2.19, "tensor": [[-1.43, 0, 0.19], [0, -2.58, 0], [0.07, 0, -2.57]]}]}, "structure": {"cell": {"a": 7.86, "b": 3.864, "c": 8.672, "beta": 102.26}, "sites": [["Y", "2e", 0.185, 0.25, 0.2451], ["Cu", "2e", 0.0768, 0.25, 0.5764], ["Mg", "2e", 0.6618, 0.25, 0.1612], ["Se", "2e", 0.0919, 0.25, 0.8615], ["Se", "2e", 0.5824, 0.25, 0.8463], ["Se", "2e", 0.7506, 0.25, 0.4873]], "relaxed_in": "r²SCAN", "starting_structure": "a calculated one from the Alexandria database"}, "ground_state": {"method": "r²SCAN", "program": "dft", "energy_above_hull_meV_per_atom": 24, "magnetic_order": "none"}, "notes_on_the_results": {"notes": ["Those differ slightly, which adds to the error of any difference between the runs, and can by itself fail a check.", "The field's k-mesh was a little too coarse. So HSE06's response is corrected by two thirds of the change that r²SCAN shows from that mesh to a converged one, since HSE06's electronic permittivity changed by about that share in our tests. Uncorrected, the mean electronic permittivity is 7.11.", "Where the gap without exact exchange is narrow or closed, as it is here, HSE06's electronic permittivity can be far off."]}, "run_times": {"this_property": ["HSE06 single point (12 atoms, 36 k-points): 24 s on 16 vCPUs (AMD EPYC).", "HSE06 DFPT permittivity and Born charges with their ground state (12 atoms, 36 k-points): 18 min on 32 vCPUs (Intel Xeon).", "r²SCAN DFPT permittivity and Born charges with their ground state (12 atoms, 36 k-points): 2.5 min on 16 vCPUs (Intel Xeon).", "r²SCAN DFPT permittivity and Born charges with their ground state (12 atoms, 80 k-points, further k-points of its own for the field's response): 74 s on 16 vCPUs (AMD EPYC).", "Together these used 11 vCPU-hours."]}}